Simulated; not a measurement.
{"formula": "AgInCr4S8", "space_group": "F-43m", "property": "magnetic ground state among collinear orders", "method": {"name": "r²SCAN", "program": "dft", "known_error": "On insulators without a U in our tests, it told rightly whether a magnet has a net moment or is an antiferromagnet in 124 of 135, missed measured ordered moments by 0.4 μB on average, and gave an order to 9 of 22 that really have none. Its competing phases and elements may have used one too. Put on one zero, their energies agreed within 0.13 meV per atom in nine of ten, but about one magnetic run in fifty ended in another state."}, "notes": ["The moments are spins alone, and a site's is that within a sphere whose radius is about 0.4 of its atom's shortest bond.", "A label such as S1 counts that element's sites, in the structure's order."], "caution": "Some of these results are doubtful; see the notes after them.", "structure": {"cell": {"a": 10.245}, "sites": [["Ag", "4a", 0, 0, 0], ["In", "4c", 0.25, 0.25, 0.25], ["Cr", "16e", 0.6291, 0.6291, 0.6291], ["S", "16e", 0.3891, 0.3891, 0.3891], ["S", "16e", 0.8606, 0.8606, 0.8606]], "relaxed_in": "r²SCAN", "starting_structure": "a calculated one from the Materials Project"}, "values": {"magnetic_order": "ferromagnetic", "kind_of_order_is_decided_in_this_method": true, "net_moment_μB_per_formula_unit": 12.0, "magnetisation_T": 0.52, "site_moments_μB": {"Cr": 2.78, "S1": -0.05, "S2": -0.09}, "list_of_orders": [{"order": "parallel spins", "energy_meV_per_magnetic_atom": 0}, {"order": "spins opposed in none of the Cr–Cr pairs at 3.50 Å, half at 3.74 Å and half at 6.28 Å", "energy_meV_per_magnetic_atom": 5.0}, {"order": "spins opposed in none of the Cr–Cr pairs at 3.50 Å, 2/3 at 3.74 Å and 2/3 at 6.28 Å", "energy_meV_per_magnetic_atom": 7.2}, {"order": "spins opposed in 2/3 of the Cr–Cr pairs at 3.50 Å, none at 3.74 Å and 2/3 at 6.28 Å", "energy_meV_per_magnetic_atom": 28}]}, "ground_state": {"method": "r²SCAN", "program": "dft", "energy_above_hull_meV_per_atom": 0}, "notes_on_the_results": {"notes": ["By their coarse meshes of k-points, the list's energies can be several meV off.", "This is the lowest state found from seven collinear starts. The list's distances and energies, per Cr, are from rougher runs with fewer k-points, on the structure relaxed from parallel spins. With the full k-points, and relaxed only where that promised a gain, the best other state lies 5.1 meV per Cr higher. The gap depends on the magnetic order: on the k-points of the final runs in r²SCAN, an order with opposed spins at +5.1 meV per Cr has a gap about 0.7 eV wider than the given order's. The list leaves out further states, from +43 up.", "Without a U, the gap in r²SCAN of a compound with moments on an open d shell can be several times too narrow."]}}